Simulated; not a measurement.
{"formula": "AgRu2(P2O7)2", "space_group": "P-1", "property": "infrared spectrum", "method": {"name": "PBEsol+U (U = 3.5 eV on Ru), from the harmonic vibrations at Γ and the Born charges", "program": "dft", "known_error": "In our tests of r²SCAN on 200 measured infrared and Raman lines of 41 crystals, half of the frequencies were within 1.6% and nine in ten within 7%, soft ones worst, but no intensity was compared with a measurement; none of those tests was on a magnet or was in PBEsol+U."}, "notes": ["By symmetry, the optical modes are 27Ag, seen in Raman spectra alone; and 33Au, seen in infrared spectra alone.", "Only a few kinds of bond are examined in naming a mode's motion, so it may also stretch others.", "The lines are at their harmonic, transverse frequencies. Stability away from Γ wasn't calculated. Intensities are areas, averaged over directions and for a mole of the formula as it's written. A relative one has the largest as 100, and is null where symmetry forbids the line. Only the main shares of the kinetic energy are given.", "HSE06, or a U, can also open a gap in a crystal that is really a metal, and an insulator's response then doesn't apply to it.", "The remaining notes are on the crystal's structure and ground state.", "Without a U, r²SCAN can turn an insulating oxide or halide with moments into a metal.", "r²SCAN can give a metal moments that are too large, or that the real one lacks, and can choose the wrong order."], "caution": "Some of these results are doubtful; see the notes after them.", "values": {"infrared_active_lines": 33, "strongest_line_cm-1": 886, "its_intensity_km_per_mol": 4206, "total_intensity_km_per_mol": 23070, "highest_polar_longitudinal_frequency_cm-1": 1197, "lines": [{"frequency_cm-1": 16, "symmetry": "Au", "relative_intensity": 0, "raman_active": false, "kinetic_energy": "Ag 83%"}, {"frequency_cm-1": 38, "symmetry": "Au", "relative_intensity": 0, "raman_active": false, "kinetic_energy": "Ag 83%"}, {"frequency_cm-1": 74, "symmetry": "Ag", "relative_intensity": null, "raman_active": true, "kinetic_energy": "O 79%, P 21%"}, {"frequency_cm-1": 99, "symmetry": "Ag", "relative_intensity": null, "raman_active": true, "kinetic_energy": "O 80%, P 20%"}, {"frequency_cm-1": 108, "symmetry": "Ag", "relative_intensity": null, "raman_active": true, "kinetic_energy": "O 95%"}, {"frequency_cm-1": 128, "symmetry": "Au", "relative_intensity": 0, "raman_active": false, "kinetic_energy": "Ag 51%, Ru 23%, O 22%"}, {"frequency_cm-1": 138, "symmetry": "Au", "relative_intensity": 0, "raman_active": false, "kinetic_energy": "O 50%, Ru 29%"}, {"frequency_cm-1": 163, "symmetry": "Au", "relative_intensity": 0, "raman_active": false, "kinetic_energy": "O 53%, Ru 31%"}, {"frequency_cm-1": 169, "symmetry": "Ag", "relative_intensity": null, "raman_active": true, "kinetic_energy": "O 83%, P 17%"}, {"frequency_cm-1": 181, "symmetry": "Ag", "relative_intensity": null, "raman_active": true, "kinetic_energy": "O 78%, P 22%"}, {"frequency_cm-1": 196, "symmetry": "Au", "relative_intensity": 0, "raman_active": false, "kinetic_energy": "O 59%, Ru 33%"}, {"frequency_cm-1": 206, "symmetry": "Ag", "relative_intensity": null, "raman_active": true, "kinetic_energy": "O 86%", "motion": "bends P₂O₇ groups"}, {"frequency_cm-1": 209, "symmetry": "Au", "relative_intensity": 0, "raman_active": false, "kinetic_energy": "O 64%, Ru 20%, P 15%"}, {"frequency_cm-1": 219, "symmetry": "Au", "relative_intensity": 1, "raman_active": false, "kinetic_energy": "O 73%, Ru 23%"}, {"frequency_cm-1": 230, "symmetry": "Au", "relative_intensity": 0, "raman_active": false, "kinetic_energy": "O 55%, Ru 32%"}, {"frequency_cm-1": 243, "symmetry": "Au", "relative_intensity": 6, "raman_active": false, "kinetic_energy": "O 72%, Ru 24%"}, {"frequency_cm-1": 252, "symmetry": "Ag", "relative_intensity": null, "raman_active": true, "kinetic_energy": "O 85%"}, {"frequency_cm-1": 259, "symmetry": "Au", "relative_intensity": 0, "raman_active": false, "kinetic_energy": "Ru 52%, O 46%"}, {"frequency_cm-1": 283, "symmetry": "Au", "relative_intensity": 2, "raman_active": false, "kinetic_energy": "O 60%, Ru 27%"}, {"frequency_cm-1": 288, "symmetry": "Ag", "relative_intensity": null, "raman_active": true, "kinetic_energy": "O 78%, P 22%"}, {"frequency_cm-1": 291, "symmetry": "Au", "relative_intensity": 5, "raman_active": false, "kinetic_energy": "O 51%, Ru 40%"}, {"frequency_cm-1": 322, "symmetry": "Ag", "relative_intensity": null, "raman_active": true, "kinetic_energy": "O 84%, P 16%", "motion": "bends P₂O₇ groups"}, {"frequency_cm-1": 345, "symmetry": "Au", "relative_intensity": 4, "raman_active": false, "kinetic_energy": "O 57%, Ru 27%, P 15%"}, {"frequency_cm-1": 351, "symmetry": "Ag", "relative_intensity": null, "raman_active": true, "kinetic_energy": "O 88%", "motion": "bends P₂O₇ groups"}, {"frequency_cm-1": 357, "symmetry": "Au", "relative_intensity": 8, "raman_active": false, "kinetic_energy": "O 77%", "motion": "bends P₂O₇ groups"}, {"frequency_cm-1": 363, "symmetry": "Ag", "relative_intensity": null, "raman_active": true, "kinetic_energy": "O 92%", "motion": "bends P₂O₇ groups"}, {"frequency_cm-1": 377, "symmetry": "Au", "relative_intensity": 3, "raman_active": false, "kinetic_energy": "O 66%, Ru 20%", "motion": "bends P₂O₇ groups"}, {"frequency_cm-1": 405, "symmetry": "Au", "relative_intensity": 12, "raman_active": false, "kinetic_energy": "O 74%", "motion": "bends P₂O₇ groups"}, {"frequency_cm-1": 432, "symmetry": "Ag", "relative_intensity": null, "raman_active": true, "kinetic_energy": "O 81%, P 19%", "motion": "bends P₂O₇ groups"}, {"frequency_cm-1": 434, "symmetry": "Ag", "relative_intensity": null, "raman_active": true, "kinetic_energy": "O 83%, P 17%", "motion": "bends P₂O₇ groups"}, {"frequency_cm-1": 444, "symmetry": "Au", "relative_intensity": 4, "raman_active": false, "kinetic_energy": "O 73%, P 22%", "motion": "bends P₂O₇ groups"}, {"frequency_cm-1": 454, "symmetry": "Ag", "relative_intensity": null, "raman_active": true, "kinetic_energy": "O 76%, P 24%", "motion": "bends P₂O₇ groups"}, {"frequency_cm-1": 456, "symmetry": "Au", "relative_intensity": 21, "raman_active": false, "kinetic_energy": "O 70%, Ru 19%", "motion": "bends P₂O₇ groups"}, {"frequency_cm-1": 475, "symmetry": "Ag", "relative_intensity": null, "raman_active": true, "kinetic_energy": "O 70%, P 30%", "motion": "bends P₂O₇ groups"}, {"frequency_cm-1": 478, "symmetry": "Au", "relative_intensity": 4, "raman_active": false, "kinetic_energy": "O 74%", "motion": "bends P₂O₇ groups"}, {"frequency_cm-1": 503, "symmetry": "Ag", "relative_intensity": null, "raman_active": true, "kinetic_energy": "O 79%, P 21%", "motion": "bends P₂O₇ groups"}, {"frequency_cm-1": 508, "symmetry": "Au", "relative_intensity": 5, "raman_active": false, "kinetic_energy": "O 69%, P 18%", "motion": "bends P₂O₇ groups"}, {"frequency_cm-1": 544, "symmetry": "Au", "relative_intensity": 9, "raman_active": false, "kinetic_energy": "O 66%, P 22%", "motion": "bends P₂O₇ groups"}, {"frequency_cm-1": 553, "symmetry": "Ag", "relative_intensity": null, "raman_active": true, "kinetic_energy": "O 75%, P 25%", "motion": "bends P₂O₇ groups"}, {"frequency_cm-1": 576, "symmetry": "Ag", "relative_intensity": null, "raman_active": true, "kinetic_energy": "O 74%, P 26%", "motion": "bends P₂O₇ groups"}, {"frequency_cm-1": 580, "symmetry": "Au", "relative_intensity": 5, "raman_active": false, "kinetic_energy": "O 69%, P 22%", "motion": "bends P₂O₇ groups"}, {"frequency_cm-1": 596, "symmetry": "Ag", "relative_intensity": null, "raman_active": true, "kinetic_energy": "O 73%, P 27%", "motion": "bends P₂O₇ groups"}, {"frequency_cm-1": 605, "symmetry": "Au", "relative_intensity": 0, "raman_active": false, "kinetic_energy": "O 75%, P 16%", "motion": "bends P₂O₇ groups"}, {"frequency_cm-1": 628, "symmetry": "Au", "relative_intensity": 16, "raman_active": false, "kinetic_energy": "O 59%, P 31%", "motion": "bends P₂O₇ groups"}, {"frequency_cm-1": 741, "symmetry": "Au", "relative_intensity": 7, "raman_active": false, "kinetic_energy": "P 49%, O 49%", "motion": "stretches P–O symmetrically"}, {"frequency_cm-1": 750, "symmetry": "Ag", "relative_intensity": null, "raman_active": true, "kinetic_energy": "O 55%, P 45%", "motion": "stretches P–O symmetrically"}, {"frequency_cm-1": 886, "symmetry": "Au", "relative_intensity": 100, "raman_active": false, "kinetic_energy": "O 78%, P 22%", "motion": "stretches P–O"}, {"frequency_cm-1": 895, "symmetry": "Ag", "relative_intensity": null, "raman_active": true, "kinetic_energy": "O 73%, P 27%", "motion": "stretches P–O antisymmetrically"}, {"frequency_cm-1": 950, "symmetry": "Ag", "relative_intensity": null, "raman_active": true, "kinetic_energy": "O 69%, P 31%", "motion": "stretches P–O"}, {"frequency_cm-1": 955, "symmetry": "Au", "relative_intensity": 99, "raman_active": false, "kinetic_energy": "O 72%, P 28%", "motion": "stretches P–O antisymmetrically"}, {"frequency_cm-1": 969, "symmetry": "Au", "relative_intensity": 36, "raman_active": false, "kinetic_energy": "O 65%, P 35%", "motion": "stretches P–O antisymmetrically"}, {"frequency_cm-1": 972, "symmetry": "Ag", "relative_intensity": null, "raman_active": true, "kinetic_energy": "O 79%, P 21%", "motion": "stretches P–O antisymmetrically"}, {"frequency_cm-1": 1014, "symmetry": "Au", "relative_intensity": 20, "raman_active": false, "kinetic_energy": "O 88%", "motion": "stretches P–O"}, {"frequency_cm-1": 1027, "symmetry": "Ag", "relative_intensity": null, "raman_active": true, "kinetic_energy": "O 84%, P 16%", "motion": "stretches P–O"}, {"frequency_cm-1": 1042, "symmetry": "Au", "relative_intensity": 59, "raman_active": false, "kinetic_energy": "O 60%, P 40%", "motion": "stretches P–O antisymmetrically"}, {"frequency_cm-1": 1056, "symmetry": "Au", "relative_intensity": 52, "raman_active": false, "kinetic_energy": "O 69%, P 30%", "motion": "stretches P–O"}, {"frequency_cm-1": 1069, "symmetry": "Ag", "relative_intensity": null, "raman_active": true, "kinetic_energy": "O 67%, P 33%", "motion": "stretches P–O"}, {"frequency_cm-1": 1098, "symmetry": "Au", "relative_intensity": 64, "raman_active": false, "kinetic_energy": "O 69%, P 31%", "motion": "stretches P–O antisymmetrically"}, {"frequency_cm-1": 1116, "symmetry": "Ag", "relative_intensity": null, "raman_active": true, "kinetic_energy": "O 74%, P 26%", "motion": "stretches P–O"}, {"frequency_cm-1": 1173, "symmetry": "Ag", "relative_intensity": null, "raman_active": true, "kinetic_energy": "O 61%, P 39%", "motion": "stretches P–O antisymmetrically"}]}, "structure": {"cell": {"a": 4.803, "b": 6.994, "c": 8.002, "alpha": 91.06, "beta": 92.6, "gamma": 105.75}, "sites": [["Ag", "1a", 0, 0, 0], ["Ru", "1b", 0, 0, 0.5], ["Ru", "1e", 0.5, 0.5, 0], ["P", "2i", 0.0212, 0.6266, 0.7547], ["P", "2i", 0.3822, 0.7643, 0.3015], ["O", "2i", 0.1347, 0.3264, 0.0915], ["O", "2i", 0.1182, 0.8033, 0.6473], ["O", "2i", 0.184, 0.9024, 0.3047], ["O", "2i", 0.2043, 0.5453, 0.3524], ["O", "2i", 0.278, 0.5478, 0.801], ["O", "2i", 0.3721, 0.1902, 0.5653], ["O", "2i", 0.4705, 0.7527, 0.1211]], "relaxed_in": "r²SCAN", "starting_structure": "a calculated one from the Open Quantum Materials Database"}, "ground_state": {"method": "r²SCAN", "program": "dft", "energy_above_hull_meV_per_atom": 0, "magnetic_order": "ferromagnetic"}, "notes_on_the_results": {"notes": ["In r²SCAN the gap is under 0.3 eV, so the crystal was relaxed again in PBEsol+U, with a U of 3.5 eV on Ru. These results are for that crystal, and the structure that is given is the one from which it began. The new cell is the same size, and its gap on the k-mesh is 0.84 eV.", "The second strongest line, at 955 cm⁻¹, is 99% as strong as the strongest, so a small error could make them change places.", "The Born charges, as means over directions and each element's atoms, are 1.32 for Ag, 4.02 for Ru, 4.43 for P and −1.94 for O. A line's dipole needn't follow from the mean Born charges, since their principal values run from 0.97 to 1.60 for Ag, from 2.19 to 5.70 for Ru, from 2.88 to 5.60 for P and from −4.70 to −0.76 for O.", "The polar mode at 16 cm⁻¹ is so soft that a small error in the forces would move it far.", "The lowest vibration at Γ, at 16 cm⁻¹, is too near zero to tell whether the crystal would distort.", "The crystal has no gap in r²SCAN, and a separate run found one of 0.24 eV in HSE06.", "The remaining notes are on the crystal's structure and ground state.", "The ground state leaves out spin–orbit coupling, which is strong on Ru, and can change or remove the moments, and with them the order and any gap."]}, "run_times": {"this_property": ["PBEsol+U single point, 9 runs (21 atoms, spin-polarised): from 12 s (24 k-points, light settings) to 60 s (40 k-points) on 4 vCPUs (AMD EPYC), summing to 4.9 min.", "PBEsol+U single point, 2 runs (21 atoms, spin-polarised): 30 s (160 k-points) and 46 s (192 k-points) on 16 vCPUs (AMD EPYC).", "PBEsol+U search for the lowest filling of the orbitals, 2 runs (21 atoms, 12 k-points, spin-polarised, light settings): 13 s to 2.0 min each on 4 vCPUs (AMD EPYC).", "PBEsol+U relaxation (21 atoms, 72 k-points, spin-polarised, 9 steps): 39 s on 16 vCPUs (AMD EPYC).", "PBEsol+U single point with band energies, 3 runs (21 atoms, 160 k-points, spin-polarised): from 24 s (bands at 30 k-points) to 32 s (bands at 270 k-points) on 16 vCPUs (AMD EPYC), summing to 85 s.", "PBEsol+U DFPT Γ-point phonons, permittivity and Born charges with their ground state (21 atoms, 100 k-points, further k-points of its own for the field's response, spin-polarised): 5.9 min on 16 vCPUs (AMD EPYC).", "PBEsol+U DFPT Γ-point phonons with their ground state (21 atoms, 378 k-points, spin-polarised): 25 min on 16 vCPUs (AMD EPYC).", "Together these used 9.6 vCPU-hours."]}}